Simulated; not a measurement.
{"step": "Rh(CH3)(CO)2* + H* → Rh(CO)2* + CH4*", "face": "Rh(211)", "about": "Part of a network of reactions for the thermal atomic layer deposition of Rh on itself. The slab was cut from the crystal at rev-vdW-DF2's lattice (a = 3.811 Å), and is 8.4 Å thick, with its lowest 50% of atoms held. It has (111) terraces three atoms wide, between (100) steps. In rev-vdW-DF2's tests of this slab with Cl, CO and an adatom, a finer k-mesh than the energies' moved an energy of adsorption by up to 0.02 eV (1.3%), a wider cell (where the site was the same) by 0.006 eV (0.4%), and more held layers by 0.03 eV (1.7%), where the percentages are of those energies' mean size. The clean slab has no moment in rev-vdW-DF2, but r²SCAN+rVV10 has a magnetic state that is 2 meV an atom lower, which isn't used.", "method": "Plane-wave PAW DFT in our DFT code. rev-vdW-DF2 made the structures and vibrations, from starts that learned potentials proposed, and r²SCAN+rVV10, optB88-vdW and RPBE are single points on those structures. optB88-vdW is close kin to rev-vdW-DF2, so their agreement shows little, and RPBE has no dispersion, so it binds large fragments too weakly. A star marks what is adsorbed. Each fragment is alone in its cell on a clean face, where a film that grows is crowded and rough. Energies are electronic, with no zero-point energy unless they say so. The slab is Rh72, with its lowest 36 atoms held, in a cell of 1.07 nm² by 25 Å, with a dipole correction. Its k-mesh is 2×2 shifted for structures and 3×3 for energies, which are extrapolated from a Gaussian smearing of 0.2 eV. Each energy had a search for lower electronic states. rev-vdW-DF2's also tested for a magnet, and the other methods have spin only where it found one. Wavenumbers are with the slab held still, so by the reduced mass the stretch of a bond to one of its atoms is too low, by up to about half where that atom is much the lighter. Reactants and products are each at their lowest found, and apart, from runs that aren't among those timed here. Atoms count as bonded within 1.22 times the sum of their covalent radii plus 0.1 Å, and hollows of different stacking aren't told apart.", "search": "The learned potential PET-MAD began 18 scans and 40 guesses with the bonds half made, and refined the lowest, which it also tried at 24 other places. Another learned potential climbed from 32 copies of the lowest tops. DFT tried 4 of the lowest paths, and a lower one may exist. Moves between sites and conformers are taken to be faster than the step. One calculator jumped between all these structures, which is the likely cause of any warning on its trajectory's energy.", "known_errors": ["Against 15 barriers of small molecules on Ru, Rh, Ir and NiAl, derived from measurements (three are those of functionals that match molecular beams, one of them RPBE), the mean absolute error was 0.41 eV (46% of the mean size) in rev-vdW-DF2, 0.50 (55%) in r²SCAN+rVV10, 0.35 (39%) in optB88-vdW and 0.16 (18%) in RPBE. On average rev-vdW-DF2 put the 7 from the gas 0.56 eV (77%) too low, the 5 splittings on the surface 0.29 eV (31%) too low and the 3 recombinations 0.28 eV (22%) too high. In rev-vdW-DF2, 29 differences between them of over 0.2 eV (0.87 on average) were 58% off, and 86% had the right sign. So rev-vdW-DF2 missed our pass mark (0.2 eV and 25%, with differences under 50% off and 85% right in sign). RPBE met it. Trends between faces are barely tested. No measured case had a halogen, a precursor or a large ligand, or was on Mo or a silicide.", "In all 26 whole reactions that were checked against tabulated enthalpies (of metal halides, carbonyls and RuO₄), all four methods put the way from the gaseous precursor to the film too far uphill, by a mean 1.6 to 1.9 eV a molecule (47% to 57% of the mean size). Their spread doesn't show this error, and how it's shared among the steps is unknown.", "A random 162 steps were searched again on PET-MAD alone, about three times as hard and from another seed. In rev-vdW-DF2 its top was over 0.1 eV lower (about 14% of a typical barrier) in 24, and that much higher in 11. Only 10 of the lower ones were converged saddles that lead to the products, and those were at most 0.5 eV lower.", "As a test of the program alone, VASP made r²SCAN+rVV10 single points on the same structures for 1099 steps of smaller fragments without spin. Its barriers differed from our DFT code's by a mean 0.004 eV (0.6% of their mean size), and by at most 0.03."], "outcome": "The top is a saddle that was converged on DFT's forces, with a negative curvature along its mode. DFT relaxations from its two sides gave the structures before and after it. Those could stop at 0.05 eV/Å, so either may be a shelf and no true minimum.", "top_above_the_reactants_eV": {"rev-vdW-DF2": 0.72, "r²SCAN+rVV10": 0.86, "optB88-vdW": 0.69, "RPBE": 0.56, "range": "0.30 eV, 42% of their mean size (0.17 eV without RPBE)"}, "reaction_energy_eV": {"rev-vdW-DF2": 0.0, "r²SCAN+rVV10": 0.07, "optB88-vdW": -0.06, "RPBE": -0.31, "range": "0.38 eV, 345% of their mean size (0.13 eV without RPBE)", "signs": "differ"}, "rates": {"about": "By transition-state theory, at kT/h over the highest in free energy of the top and the two sides, with no tunnelling, diffusion or count of equivalent paths. Where two fragments meet, a constant is per site, and is to be multiplied by both coverages. The adsorbate's atoms vibrate harmonically on a rigid slab, with imaginary modes and those under 50 cm⁻¹ raised to that, which understates the entropy of what is loosely bound.", "°C": [200, 300, 400], "forward": {"rev-vdW-DF2_zero_point_change_to_the_top_eV": 0.03, "rev-vdW-DF2_prefactor_over_the_top_at_300_°C_per_s": "1.5e+13", "log10_rate_constant_per_s": {"rev-vdW-DF2": [5.2, 6.6, 7.6], "r²SCAN+rVV10": [3.7, 5.4, 6.6], "optB88-vdW": [5.5, 6.9, 7.8], "RPBE": [6.9, 8.0, 8.8], "range": [3.2, 2.6, 2.2], "range_without_RPBE": [1.8, 1.5, 1.2]}}, "backward": {"rev-vdW-DF2_zero_point_change_to_the_top_eV": -0.09, "rev-vdW-DF2_prefactor_over_the_top_at_300_°C_per_s": "4.1e+11", "log10_rate_constant_per_s": {"rev-vdW-DF2": [5.0, 6.1, 6.9], "r²SCAN+rVV10": [4.2, 5.5, 6.4], "optB88-vdW": [4.6, 5.8, 6.7], "RPBE": [3.3, 4.8, 5.8], "range": [1.7, 1.3, 1.1], "range_without_RPBE": [0.8, 0.6, 0.5]}}}, "in_rev-vdW-DF2": {"apart": {"Rh(CH3)(CO)2*": "Rh to 5 Rh; C to 1 Rh (×3)", "H*": "H to 2 Rh", "Rh(CO)2*": "Rh to 5 Rh; C to 2 Rh; C to 1 Rh", "CH4*": "no bond to the slab"}, "along_the_path": {"before": {"eV_against_the_top_on_the_structures_mesh": -0.2, "parting_Rh1–C2_Å": 2.13, "forming_C2–H10_Å": 2.23, "bonded": "Rh to 5 Rh; C to 1 Rh (×2); H to 1 Rh"}, "top": {"eV_against_the_top_on_the_structures_mesh": 0.0, "parting_Rh1–C2_Å": 2.23, "forming_C2–H10_Å": 1.59, "bonded": "Rh to 5 Rh; C to 1 Rh (×2); H to 1 Rh"}, "after": {"eV_against_the_top_on_the_structures_mesh": -0.61, "parting_Rh1–C2_Å": 2.9, "forming_C2–H10_Å": 1.12, "bonded": "Rh to 5 Rh; C to 1 Rh (×2)"}}, "at_the_top": {"bonds_to_the_slab_Å": {"Rh1–Rh(s)": [2.71, 2.73, 2.73, 2.73, 2.73], "C6–Rh(s)": [2.0], "C8–Rh(s)": [2.0], "H10–Rh(s)": [1.93]}, "own_bonds_Å": {"Rh1–C2": 2.23, "Rh1–C6": 2.02, "C6–O7": 1.18, "Rh1–C8": 2.02, "C8–O9": 1.18, "Rh1–H10": 1.7}, "bader_charge_e": -0.23, "bader_charges_e": {"Rh1": 0.3, "C2": -0.14, "C6": 0.83, "O7": -1.08, "C8": 0.83, "O9": -1.08}, "work_function_eV": {"clean": 5.15, "with_it": 5.45}, "d_band_centre_of_the_bonded_atoms_when_clean_eV": -1.76, "largest_move_of_a_slab_atom_Å": 0.1, "wavenumbers_cm-1": "775i 28 50 70 102 125 149 169 188 205 207 280 335 354 362 382 400 422 451 862 874 1188 1404 1412 1558 1795 1813 2969 3068 3072", "structure_Å": "Rh1 0.00 0.00 0.93; C2 0.80 1.00 2.75; H3 0.46 2.03 2.90; H4 1.89 0.91 2.90; H5 0.28 0.33 3.45; C6 0.57 -1.78 1.69; O7 1.17 -2.19 2.62; C8 -1.86 0.22 1.69; O9 -2.38 0.73 2.61; H10 1.06 1.30 1.22; Rh(s) 1.09 -0.83 -1.43; Rh(s) -1.03 0.90 -1.43; Rh(s) 1.40 1.72 -0.63; Rh(s) -2.47 -0.82 0.08; Rh(s) -0.30 -2.58 0.08"}}, "run_times": ["a search for a fragment's poses with the learned potential PET-MAD (81 atoms): 991 s on 16 vCPUs (AMD EPYC).", "a search for a step's saddles with the learned potential PET-MAD (82 atoms): 1,597 s on 16 vCPUs (AMD EPYC).", "rev-vdW-DF2 search for a saddle and its ends in our DFT code, with the learned potential PET-MAD choosing the steps, 2 runs (82 atoms): 998 to 1,153 s each on 16 vCPUs (AMD EPYC).", "rev-vdW-DF2 relaxation of a slab in our DFT code (72 atoms): 34 s on 16 vCPUs (AMD EPYC).", "rev-vdW-DF2 single point on a slab in our DFT code, with a search for lower electronic states, 3 runs (72 to 82 atoms): 25 to 525 s each on 16 vCPUs (AMD EPYC, Intel Xeon).", "r²SCAN+rVV10 single point on a slab in our DFT code, with a search for lower electronic states, 2 runs (72 to 82 atoms): 122 to 296 s each on 16 vCPUs (AMD EPYC, Intel Xeon).", "optB88-vdW single point on a slab in our DFT code, with a search for lower electronic states, 2 runs (72 to 82 atoms): 38 to 94 s each on 16 vCPUs (AMD EPYC, Intel Xeon).", "RPBE single point on a slab in our DFT code, with a search for lower electronic states, 2 runs (72 to 82 atoms): 29 to 65 s each on 16 vCPUs (AMD EPYC, Intel Xeon).", "searches for saddles and their ends with a learned potential, and not DFT (82 atoms): 28 s on one shared H100.", "rev-vdW-DF2 force constants of an adsorbate by finite differences in our DFT code, 2 runs (82 atoms): 1,514 to 1,653 s each on 16 vCPUs (Intel Xeon)."]}